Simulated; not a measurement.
{"formula": "Zn17Ga2", "space_group": "R-3m", "property": "orbital make-up of the electronic states", "method": {"name": "r²SCAN, with Löwdin's projections of the states", "program": "our DFT code", "known_error": "In our tests on 61 crystals, our DFT code and VASP agreed within 0.05 eV on a centre and 1 point on a share nine times in ten, but another choice of orbitals often changes a share by 10 to 60% of itself, and typically moves a centre by 0.1 eV, or by 0.3 for an early metal's d and 0.7 for a metal's p."}, "notes": ["Our DFT code projects the states on free atoms' orbitals, made orthogonal by Löwdin's method, and our own script averages over energy, so counts and shares are approximate.", "A shell's centre is the mean energy of the middle 80% of its filled states, over all its element's atoms, and its marks are the means around their 10% and 90% points. Its count includes its share of the bonds, so a formally empty shell has one too.", "In our tests against measurement (in arXiv:1505.05245 and arXiv:2007.11150), r²SCAN put the d states of Zn and Cd 1.6 to 3.2 eV too high.", "Energies are from the Fermi level, and states are counted down to −17 eV. A shell may have gaps between its marks, so its centre is a mean and needn't be a level. Weight in a distant band can pull a mark far out, and the centre too.", "Densities of states are of both spins, and are converged to about 5%, except beside narrow peaks and in dips. Those at the Fermi level are averaged over about 0.1 eV, so beside a steep edge they take in its tail."], "caution": "Some of these results are doubtful; see the notes after them.", "values": {"filled_shells": {"Zn 3d": {"electrons_per_atom": 10.0, "centre_eV": -7.9, "lower_mark_eV": -8.6, "upper_mark_eV": -7.3}, "Ga 4s": {"electrons_per_atom": 1.9, "centre_eV": -5.3, "lower_mark_eV": -8.7, "upper_mark_eV": -1.6}, "Ga 4p": {"electrons_per_atom": 2.7, "centre_eV": -3.45, "lower_mark_eV": -7.9, "upper_mark_eV": -0.8}}, "states_at_the_fermi_level_per_eV_per_atom": 0.27, "mean_states_per_eV_per_atom_in_ranges_from_the_fermi_level": {"−1.5 to 0 eV": 0.28, "−0.3 to 0 eV": 0.25, "0 to 0.3 eV": 0.26, "0 to 1.5 eV": 0.27}, "shares_at_the_fermi_level_percent": {"Ga 4p": 10, "Ga 4s": 3, "Zn 3d": 2, "the rest": 85}, "states_at_the_fermi_level_per_eV_per_atom_of_its_element": {"Zn 3d": 0.006, "Ga 4s": 0.081, "Ga 4p": 0.25}}, "structure": {"cell": {"a": 9.131, "c": 12.336}, "sites": [["Zn", "6c", 0, 0, 0.1164], ["Zn", "9d", 0.5, 0, 0.5], ["Zn", "18f", 0.2862, 0, 0], ["Zn", "18h", 0.1606, 0.8394, 0.4745], ["Ga", "6c", 0, 0, 0.3464]], "relaxed_in": "r²SCAN", "starting_structure": "a calculated one from the Alexandria database"}, "ground_state": {"method": "r²SCAN", "program": "our DFT code", "energy_above_hull_meV_per_atom": 98, "magnetic_order": "none"}, "notes_on_the_results": {"notes": ["Within 1.5 eV of the Fermi level the density of states, per eV and atom and averaged over about 0.1 eV, is highest (0.32) at −0.50 eV. Within 1.5 eV of the Fermi level it is lowest (0.23) at +0.30 eV.", "The rest of the states lies in shells that aren't named, such as most elements' outer s, or in no orbital, as between the atoms. At the Fermi level it is so large that the named shells are a poor description. Most metals' empty p shells aren't projected on, so their neighbours' counts and shares take in part of that weight."]}, "run_times": {"this_property": ["Our DFT code, r²SCAN single point with density of states (19 atoms, 6×6×6 k-mesh, 10×10×10 k-mesh for the density of states): 41 s on 16 vCPUs (Intel Xeon)."]}}